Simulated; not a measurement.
{"film": "Ru", "face": "Ru(0001)", "precursor": "Ru(EtCp)2", "co_reactants": ["H2O"], "abbreviations": {"EtCpH": "1-ethylcyclopentadiene, C7H10", "EtCp": "ethylcyclopentadienyl, C7H9"}, "about": "A calculated cycle of thermal atomic layer deposition (ALD), in growth on one face of the film itself, so it says nothing of nucleation on another material. Its values are calculated, and use a measurement only where they say so. The precursor and the process may never have been tried, and volatility wasn't calculated. * marks an adsorbed species, (g) a gas and (s) a solid. Formulas show which atoms are joined, and no multiple bonds.", "caveat": "In rev-vdW-DF2's tests of this slab with Cl, CO and an adatom, a finer k-mesh than the energies' moved an energy of adsorption by up to 0.01 eV (0.5%), a wider cell (where the site was the same) by 0.01 eV (0.6%), and more held layers by 0.07 eV (3.3%), where the percentages are of those energies' mean size.", "series": ["Thermal ALD on Ru(0001) with H2O, in which the metal's precursor changes", "Thermal ALD on Ru(0001) from Ru(EtCp)2, in which the co-reactant changes", "Thermal ALD from Ru(EtCp)2 and H2O, in which the film or its face changes"], "conditions": "Ru(EtCp)2 at 10 Pa for 2 s, then H2O at 100 Pa for 10 s, each followed by 5 s in vacuum.", "method": {"slab": "The slab was cut from the crystal at rev-vdW-DF2's lattice (a = 2.711, c = 4.276 Å), and is 6.4 Å thick, with its lowest 50% of atoms held.", "dft": "Plane-wave PAW DFT in our DFT code. Each adsorbed fragment and each step was calculated alone on a slab about 11 to 14 Å wide. Learned potentials proposed poses and paths, and rev-vdW-DF2 gave the structures and the adsorbates' harmonic vibrations. r²SCAN+rVV10, optB88-vdW and RPBE are single points on those. optB88-vdW is close kin to rev-vdW-DF2, so their agreement shows little. RPBE has no dispersion, and can leave a molecule unbound on those structures, which acts as a false barrier to its landing, so its kinetics means little for bulky precursors.", "network": "The steps were listed by rule: the loss of each ligand, the scissions of small fragments, chosen transfers of H and of ligands, and the ways to volatile products. A step outside that list may be faster. A metal complex or silane that any of our cycles doses is taken only in the pose in which it lands, even where a step makes it on the face. Some have a form that is lower by 0.2 to about 2 eV, so such a step can be far too slow. A larger ligand breaks down only by the one or two routes that a rough search with the learned potential PET-MAD found easiest, and takes H in one order. That choice matters: for one Ru precursor, adding other cycles' carbon fragments cut the growth 7 to 600 times, and the precursor's own deposition thousands of times.", "rates": "Harmonic transition-state theory, on the adsorbates' own modes less a saddle's lowest, with those under 50 cm⁻¹ raised to that, and ideal gases with their full entropy. There's no tunnelling, and equivalent paths count once. Diffusion and a molecule's landing in its adsorbed state are assumed to have no barrier. An atom joins or leaves a solid, with no barrier, as a bare adatom. On a flat face a lone one usually lies well above the solid, so the last ligand may leave more easily at a real step or island. A metal atom can also do so with one of the face's O, as at a kink, and in a further run with one halogen. Either can give etching, which may or may not be real. Where DFT's layers of a compound film's own elements, or of Al or Zn, gather into islands, atoms also pass straight between those and the solids, which can speed etching as well as growth, though a step's values are a lone adatom's. Other atoms first have to leave theirs.", "simulation": "Our own mean-field rate equations, with 15 sites a nm² and nothing fitted to measurements, ran from the clean face for up to 100 cycles. Residues can go on building up for thousands, so even a growth that isn't marked as still changing may later fall, or stop. By-products never return, one with a metal, Si or B but no C or H leaves no faster than its vapour pressure in that functional allows (where it isn't also a reactant, and the calculated solids and 100 Pa of O2 can make it up; RPBE's is often many powers of ten above the others', and can give false etching), and the face keeps its structure. In a cycle, residues stay on top and block the face, and a solid that their chemical potentials favour is only noted. The precursor was also run by itself, on the steps that all its cycles on this face share, and once more with its metal's carbides, nitrides, oxides and phosphides free to grow and one atomic layer of the film within reach. Any carbon of its own can also become graphite, with no barrier, in a third such run, and in no other. In those three its own O, and its N except on a nitride, are crowded as its other fragments are. No other solid has a surface of its own, so the model can miss the growth of an oxide that ends a real window. The cycles ended sooner only where they repeated exactly, or were very slow to integrate. Any others are marked as still changing if their deposit varied by over 5% plus 0.005 atoms a nm² in the last 30, unless they swing. A swing's mean can depend on the time steps. Bare foreign adatoms that are under 1e-20 a site name no solid, unless the face also holds islands of them, or bare carbon chains.", "crowding": "A fragment's binding weakens as in DFT's layers of it, or of one with the same two or more atoms other than H, and steeply beyond the densest, which a small cell can make too sharp for a large ligand. Any other, and NH3, is raised by the layer's spreading pressure times its van der Waals footprint, and if it's volatile by at most its binding. Any attraction in DFT's layers is left out, unless single atoms gather into islands. A gas with a calculated vapour pressure counts as volatile above 1e-4 Pa, a sharp switch that can itself start or stop the growth. Only this cycle's own layers lend their curves, so another cycle on this face may crowd the same fragment differently. A molecule that may lie on top of the layer takes almost no room, so one that evaporates slowly can pile up past a layer. A metal complex's saddle is raised as its reactants are, and any other by the mean of its two sides. There are no hydrogen bonds between unlike species, so NH3 and H2O are hindered too much. In 5678 of our rev-vdW-DF2 calculations of a fragment or a saddle in a layer of another, made after this rule was chosen, the mean rise was 0.52 eV, and 0.80 eV by this rule, whose mean error was 0.50 eV (77% of the rises' mean size). 40% of those layers were of O, CO, Cl or F, and 75% on pure metals. A full layer can jam, since a step's products need their whole size in it, which can give a false lack of growth. Growth can be very sensitive to those sizes: making one residue 7% smaller cut one cycle's a hundredfold, and giving fragments that differ only in H their own sizes, in place of one, moved some onsets by over 200 K, in several functionals alike. The model also assumes that H crowds only H, that bare metal atoms crowd only each other, that a co-reactant's own O, N, halogen, Si, B, Al or Zn species crowd only each other (but for O beside a halide or oxide precursor), and that all the rest crowd each other. In DFT's layers those groups do crowd each other. The assumption stands in for a real layer's defects and for reactions on top of it, so the groups' amounts can add up to more than a real face holds. One further run has a single group. Where a layer was calculated in two cells, and its lone fragment binds more strongly in the wider one than in the narrower, that gain is left out, as is any smaller repulsion."}, "checks_against_measurements": ["This model missed our pass mark against published processes (70% of each outcome right, and temperatures within 50 K, better than guessing their median and 75% in order). So did an earlier version, whose cases guided its changes. It ran at its own doses, on flat faces, and is fitted to no case, but wasn't built blind to any. Growth counted, self-limited or not, at any temperature that the paper tried, unless one foreign solid stayed favoured. The figures are rev-vdW-DF2's. Its new cases are too few for a pass. Of 6 processes that grew the metal, it grew it in 3, but all of those are just old cases with one more dose. In 6 that grew an oxide or a nitride, it grew no metal, but nothing else either. For 7 precursors, its temperatures of decomposition were a mean 219 K from the published ones (42% of the absolute temperature; +162 K with its sign), or 120 K (23%; +40 K) if their carbon can become graphite, against 85 K for guessing their median. Many of the published ones are only upper bounds, and one is disputed. On the old cases, which are no test of the changes, it grew the metal in 19 of the 24 that did (RPBE in 4, and rev-vdW-DF2 in 2 if every adsorbate crowds every other), and wrongly in 3 of the 11 that didn't. It was off by 78 K (16%; +58 K) in 18 lowest reported temperatures of growth, against 47 K for guessing, and by 267 K (50%; +255 K) in 8 of decomposition, or 126 K (24%; +37 K) with graphite, against 86 K. Temperatures outside 50 to 650 °C count as those ends, and without graphite 9 of the 15 precursors didn't decompose below 650 °C. Most of the processes that grew the metal burn the ligands of Ru, Rh or Ir, and none confirms the model's growth from a chloride, or of a silicide or an aluminide.", "Against the tabulated enthalpies of 26 whole reactions of 12 precursors (halides, carbonyls and RuO₄), for each molecule of precursor, the mean absolute error was 1.57 eV (47% of the mean size) in rev-vdW-DF2, 1.59 (47%) in r²SCAN+rVV10, 1.94 (57%) in optB88-vdW and 1.76 (52%) in RPBE. Every one was too far uphill in every method, so the methods' spread doesn't show this error. VASP repeated three of them in all but RPBE, and was a further 0.05 to 0.36 eV uphill (2% to 13% of the error). In rev-vdW-DF2, 93 differences between them of over 0.3 eV (5.1 on average) were 15% off, and 95% had the right sign. So rev-vdW-DF2 missed our pass mark (0.5 eV and 15%). For 3 that burn two precursors' ligands, the mean absolute error was 5.53 eV (8.9% of the mean size) in rev-vdW-DF2, 4.46 (7.1%) in r²SCAN+rVV10, 5.67 (9.1%) in optB88-vdW and 4.88 (7.8%) in RPBE. So rev-vdW-DF2 missed our pass mark (the same).", "Against 15 barriers of small molecules on Ru, Rh, Ir and NiAl, derived from measurements (three are those of functionals that match molecular beams, one of them RPBE), the mean absolute error was 0.41 eV (46% of the mean size) in rev-vdW-DF2, 0.50 (55%) in r²SCAN+rVV10, 0.35 (39%) in optB88-vdW and 0.16 (18%) in RPBE. On average rev-vdW-DF2 put the 7 from the gas 0.56 eV (77%) too low, the 5 splittings on the surface 0.29 eV (31%) too low and the 3 recombinations 0.28 eV (22%) too high. In rev-vdW-DF2, 29 differences between them of over 0.2 eV (0.87 on average) were 58% off, and 86% had the right sign. So rev-vdW-DF2 missed our pass mark (0.2 eV and 25%, with differences under 50% off and 85% right in sign). RPBE met it. Trends between faces are barely tested. No measured case had a halogen, a precursor or a large ligand, or was on Mo or a silicide.", "Against 9 binding energies of H, O and small molecules on Ru, Rh and Ir, derived from measurements, the mean absolute error was 0.33 eV (29% of the mean size) in rev-vdW-DF2, 0.49 (43%) in r²SCAN+rVV10, 0.33 (29%) in optB88-vdW and 0.29 (25%) in RPBE. In rev-vdW-DF2, all of them were too strong. RPBE's error is mostly that of NH₃ and two alkanes, which it binds too weakly or not at all. In rev-vdW-DF2, 7 differences between them of over 0.2 eV (0.61 on average) were 25% off, and 100% had the right sign. So rev-vdW-DF2 missed our pass mark (0.2 eV and 25%, with differences under 50% off and 85% right in sign). Trends between faces are barely tested. No measured case had a halogen, a precursor or a large ligand, or was on Mo or a compound."], "this_network": {"fragments": 68, "steps": {"with a saddle": 91, "with no saddle on their lowest proposed path": 2, "with an estimated top": 1}, "layers": 11}, "how_steps_are_given": "Each functional's list is the reaction energy and the barrier (electronic, in eV), and log10 of the rate constant per second at 200, 300 and 400 °C. All are for the bare face, and count from reactants that lie apart, so crowding changes them. A rate is the constant times each reactant's coverage, and a landing's is for one site at its dose's pressure. The bonds and the prefactor are rev-vdW-DF2's, and the prefactor goes with the electronic barrier at 300 °C. The lists of fastest steps rank only scissions, chosen transfers and desorption, and not additions or most other reverse steps, which may be faster.", "cycle": {"simulation": "rev-vdW-DF2's at 375 °C", "outcome": "self-limited growth", "its last cycle's balance for each Ru atom, to two figures, without traces but with side reactions, which an endless supply of gas can make huge": "Ru(EtCp)2(g) + 26 H2O(g) → Ru(s) + 12 CO2(g) + 1.6 CO(g) + 35 H2(g)", "route": "One closed route along that cycle's net flows, for one unit of Ru. Others run beside it, so its net reaction needn't be the balance.", "net": {"reaction": "Ru(EtCp)2(g) + 28 H2O(g) → Ru(s) + 14 CO2(g) + 37 H2(g)", "electronic energy, and free energy at 200, 300 and 400 °C with each gas at 1 bar, in eV": {"rev-vdW-DF2": [13.64, -4.14, -6.48, -8.92], "r²SCAN+rVV10": [16.7, -1.09, -3.43, -5.87], "optB88-vdW": [12.09, -5.69, -8.03, -10.47], "RPBE": [12.27, -5.51, -7.85, -10.3]}, "agreement": "The functionals agree on the sign at 300 °C, where they differ by up to 4.60 eV, or 71% of its mean size.", "by_other_methods": {"about": "Enthalpy at 298 K, partly from measurement. The gases and the solid's free atoms are in each method, in Gaussians, with rev-vdW-DF2's vibrations. The atoms condense by their elements' measured enthalpies of sublimation (CRC Handbook, 2000), and a compound forms from its elements in rev-vdW-DF2. It has no spin–orbit coupling, whose lowering of a heavy atom would put deposition further downhill. No rate or simulation uses it. Against the tabulated enthalpies of 12 reductions of gaseous halides and oxides by H₂, the mean absolute error was 0.46 eV (20% of the mean size) in ωB97M-V, 0.55 (23%) in ωB97M(2) and 0.35 (15%) in CCSD(T). So ωB97M-V missed our pass mark (0.5 eV and 15%). On the 26 reactions by which the slabs' methods were checked, the mean absolute error was 0.72 eV (21% of the mean size) in ωB97M-V, 0.85 (25%) in ωB97M(2) and 0.32 (9.4%) in CCSD(T). On the 3 that burn ligands, the mean absolute error was 1.68 eV (2.7% of the mean size) in ωB97M-V, 1.68 (2.7%) in ωB97M(2) and 0.32 (2.1%) in CCSD(T) (on the 1 that gave a value). No scored case had Rh or Ir.", "enthalpy_at_25_°C_eV": {"CCSD(T)": 12.91, "ωB97M-V": 12.63, "ωB97M(2)": 12.25}}}, "doses": [{"dose": "Ru(EtCp)2", "sum": "Ru(EtCp)2(g) → Ru(s) + 2 CCHCHC* + 2 CCHC* + 6 H2(g)", "steps": [{"step": "Ru(EtCp)2(g) → Ru(EtCp)2*", "rev-vdW-DF2": [-1.45, 0.0, 3.7, 3.6, 3.6], "r²SCAN+rVV10": [-1.83, 0.0, 3.7, 3.6, 3.6], "optB88-vdW": [-1.45, 0.0, 3.7, 3.6, 3.6], "RPBE": [0.58, 0.58, -7.1, -5.9, -5.1]}, {"step": "Ru(EtCp)2* → Ru(cyclo[C(CHCH3)CHCHCHCH])(EtCp)* + H*", "rev-vdW-DF2": [-2.03, 0.39, 10.0, 10.5, 10.9], "r²SCAN+rVV10": [-2.22, 0.37, 10.3, 10.8, 11.1], "optB88-vdW": [-1.85, 0.52, 8.6, 9.4, 10.0], "RPBE": [-0.9, 0.7, 6.8, 7.9, 8.7], "bonds_at_the_saddle": "C–H 1.45 Å", "log10_prefactor": 14.0}, {"step": "Ru(cyclo[C(CHCH3)CHCHCHCH])(EtCp)* → Ru(EtCp)* + cyclo[C(CHCH3)CHCHCHCH]*", "rev-vdW-DF2": [-0.86, 0.1, 12.1, 12.3, 12.5], "r²SCAN+rVV10": [-0.89, 0.13, 11.8, 12.1, 12.3], "optB88-vdW": [-0.93, 0.07, 12.5, 12.7, 12.8], "RPBE": [-1.11, 0.18, 11.3, 11.6, 11.9], "bonds_at_the_saddle": "Ru–C 2.59 Å", "log10_prefactor": 13.2}, {"step": "Ru(EtCp)* → Ru(cyclo[C(CHCH3)CHCHCHCH])* + H*", "rev-vdW-DF2": [-0.16, 0.72, 6.3, 7.3, 8.1], "r²SCAN+rVV10": [-0.23, 0.71, 6.4, 7.4, 8.2], "optB88-vdW": [0.09, 0.83, 5.1, 6.3, 7.2], "RPBE": [0.87, 1.09, 2.3, 4.0, 5.3], "bonds_at_the_saddle": "C–H 1.62 Å", "log10_prefactor": 13.6}, {"step": "Ru(cyclo[C(CHCH3)CHCHCHCH])* → Ru* + cyclo[C(CHCH3)CHCHCHCH]*", "rev-vdW-DF2": [-0.47, 0.45, 7.8, 8.7, 9.4], "r²SCAN+rVV10": [-0.49, 0.44, 8.0, 8.9, 9.5], "optB88-vdW": [-0.51, 0.43, 8.1, 8.9, 9.6], "RPBE": [-0.56, 0.45, 7.9, 8.8, 9.4], "bonds_at_the_saddle": "Ru–C 2.54 Å", "log10_prefactor": 12.7}, {"step": "cyclo[C(CHCH3)CHCHCHCH]* → cyclo[C(CHCH2)CHCHCHCH]* + H*", "times": "2", "rev-vdW-DF2": [-0.41, 0.56, 8.0, 8.8, 9.4], "r²SCAN+rVV10": [-0.52, 0.54, 8.2, 9.0, 9.6], "optB88-vdW": [-0.26, 0.66, 6.9, 7.9, 8.7], "RPBE": [-0.18, 0.69, 6.5, 7.6, 8.4], "bonds_at_the_saddle": "C–H 1.38 Å", "log10_prefactor": 13.7}, {"step": "cyclo[C(CHCH2)CHCHCHCH]* → cyclo[C(CHCH)CHCHCHCH]* + H*", "times": "2", "rev-vdW-DF2": [-0.18, 0.42, 9.8, 10.3, 10.7], "r²SCAN+rVV10": [-0.22, 0.42, 9.8, 10.4, 10.8], "optB88-vdW": [-0.1, 0.49, 9.0, 9.7, 10.2], "RPBE": [-0.09, 0.5, 8.9, 9.6, 10.1], "bonds_at_the_saddle": "C–H 1.59 Å", "log10_prefactor": 14.0}, {"step": "cyclo[C(CHCH)CHCHCHCH]* → cyclo[C(CHC)CHCHCHCH]* + H*", "times": "2", "rev-vdW-DF2": [-0.24, 0.36, 10.5, 11.0, 11.4], "r²SCAN+rVV10": [-0.29, 0.35, 10.5, 11.0, 11.4], "optB88-vdW": [-0.18, 0.4, 10.0, 10.6, 11.0], "RPBE": [-0.21, 0.38, 10.2, 10.8, 11.2], "bonds_at_the_saddle": "C–H 1.61 Å", "log10_prefactor": 14.1}, {"step": "cyclo[C(CHC)CHCHCHCH]* → CHCHCHC(CH)CHC*", "times": "2", "rev-vdW-DF2": [0.29, 0.95, 3.1, 4.8, 6.0], "r²SCAN+rVV10": [0.22, 1.0, 2.5, 4.3, 5.5], "optB88-vdW": [0.44, 1.01, 2.5, 4.2, 5.5], "RPBE": [0.43, 1.0, 2.5, 4.3, 5.5], "bonds_at_the_saddle": "C–C 1.99 Å", "log10_prefactor": 13.1}, {"step": "CHCHCHC(CH)CHC* → CCHCHC(CH)CHC* + H*", "times": "2", "rev-vdW-DF2": [-0.34, 0.25, 11.5, 11.8, 12.1], "r²SCAN+rVV10": [-0.38, 0.25, 11.5, 11.8, 12.1], "optB88-vdW": [-0.31, 0.27, 11.2, 11.6, 11.9], "RPBE": [-0.33, 0.25, 11.4, 11.8, 12.0], "bonds_at_the_saddle": "C–H 1.60 Å", "log10_prefactor": 14.0}, {"step": "CCHCHC(CH)CHC* → CCHCHC(C)CHC* + H*", "times": "2", "rev-vdW-DF2": [-0.23, 0.34, 10.6, 11.2, 11.6], "r²SCAN+rVV10": [-0.27, 0.39, 10.1, 10.7, 11.2], "optB88-vdW": [-0.18, 0.29, 11.2, 11.6, 12.0], "RPBE": [-0.19, 0.18, 12.4, 12.6, 12.8], "bonds_at_the_saddle": "C–H 1.61 Å", "log10_prefactor": 14.2}, {"step": "CCHCHC(C)CHC* → CCHCHCCHC* + C*", "times": "2", "rev-vdW-DF2": [-0.17, 0.99, 3.0, 4.8, 6.1], "r²SCAN+rVV10": [-0.28, 1.05, 2.4, 4.3, 5.7], "optB88-vdW": [-0.17, 0.9, 4.0, 5.6, 6.8], "RPBE": [-0.19, 0.83, 4.7, 6.3, 7.3], "bonds_at_the_saddle": "C–C 2.16 Å", "log10_prefactor": 13.5}, {"step": "CCHCHCCHC* → CCHCHC* + CHC*", "times": "2", "rev-vdW-DF2": [-0.03, 1.11, 2.3, 4.3, 5.7], "r²SCAN+rVV10": [-0.11, 1.12, 2.2, 4.2, 5.6], "optB88-vdW": [0.01, 1.16, 1.7, 3.8, 5.3], "RPBE": [-0.05, 1.13, 2.1, 4.1, 5.6], "bonds_at_the_saddle": "C–C 1.89 Å", "log10_prefactor": 14.0}, {"step": "CHC* + C* → CCHC*", "times": "2", "rev-vdW-DF2": [0.33, 1.23, 0.0, 2.3, 3.9], "r²SCAN+rVV10": [0.47, 1.34, -1.1, 1.4, 3.1], "optB88-vdW": [0.3, 1.25, -0.1, 2.2, 3.8], "RPBE": [0.27, 1.23, 0.1, 2.3, 3.9], "bonds_at_the_saddle": "C–C 1.90 Å", "log10_prefactor": 13.1}, {"step": "2 H* → H2*, with no saddle by assumption", "times": "6", "note": "Many starts of H2* fell apart as they relaxed on the learned potential PET-MAD, so the simulation lets it split and rejoin with no saddle, beside any path that has one. DFT didn't test that.", "reaction_energy_eV": {"rev-vdW-DF2": 0.71, "r²SCAN+rVV10": 0.77, "optB88-vdW": 0.67, "RPBE": 0.66}}, {"step": "H2* → H2(g)", "times": "6", "rev-vdW-DF2": [0.52, 0.52, 9.1, 9.9, 10.5], "r²SCAN+rVV10": [0.69, 0.69, 7.3, 8.5, 9.3], "optB88-vdW": [0.44, 0.44, 9.9, 10.6, 11.1], "RPBE": [0.28, 0.28, 11.6, 12.0, 12.3], "log10_prefactor": 14.5}, {"step": "Ru* → Ru(s)", "reaction_energy_eV": {"rev-vdW-DF2": -1.34, "r²SCAN+rVV10": -1.37, "optB88-vdW": -1.26, "RPBE": -1.24}}]}, {"dose": "H2O", "sum": "2 CCHCHC* + 2 CCHC* + 28 H2O(g) → 14 CO2(g) + 31 H2(g)", "steps": [{"step": "CCHCHC* → CHCHC* + C*", "times": "2", "rev-vdW-DF2": [0.28, 1.3, -0.4, 1.9, 3.6], "r²SCAN+rVV10": [0.14, 1.3, -0.4, 2.0, 3.6], "optB88-vdW": [0.3, 1.33, -0.7, 1.7, 3.4], "RPBE": [0.34, 1.35, -1.0, 1.5, 3.2], "bonds_at_the_saddle": "C–C 2.00 Å", "log10_prefactor": 13.4}, {"step": "CHCHC* → CCHC* + H*", "times": "2", "rev-vdW-DF2": [0.09, 0.65, 7.6, 8.6, 9.3], "r²SCAN+rVV10": [0.06, 0.66, 7.5, 8.5, 9.2], "optB88-vdW": [0.17, 0.73, 6.7, 7.9, 8.7], "RPBE": [0.14, 0.7, 7.0, 8.1, 8.9], "bonds_at_the_saddle": "C–H 1.67 Å", "log10_prefactor": 14.3}, {"step": "CCHC* → CHC* + C*", "times": "4", "rev-vdW-DF2": [-0.33, 0.91, 4.3, 5.9, 7.1], "r²SCAN+rVV10": [-0.47, 0.86, 4.7, 6.3, 7.4], "optB88-vdW": [-0.3, 0.95, 3.9, 5.6, 6.8], "RPBE": [-0.27, 0.96, 3.7, 5.5, 6.7], "bonds_at_the_saddle": "C–C 1.90 Å", "log10_prefactor": 13.9}, {"step": "H2O(g) → H2O*", "times": "28", "rev-vdW-DF2": [-0.61, 0.0, 5.3, 5.2, 5.2], "r²SCAN+rVV10": [-0.74, 0.0, 5.3, 5.2, 5.2], "optB88-vdW": [-0.61, 0.0, 5.3, 5.2, 5.2], "RPBE": [-0.17, 0.0, 4.6, 4.5, 4.5]}, {"step": "CHC* → CH* + C*", "times": "4", "rev-vdW-DF2": [-0.3, 1.04, 2.1, 3.9, 5.3], "r²SCAN+rVV10": [-0.41, 1.07, 1.8, 3.7, 5.1], "optB88-vdW": [-0.32, 1.03, 2.2, 4.0, 5.4], "RPBE": [-0.26, 1.05, 2.0, 3.9, 5.2], "bonds_at_the_saddle": "C–C 2.12 Å", "log10_prefactor": 13.1}, {"step": "CH* → C* + H*", "times": "4", "rev-vdW-DF2": [0.05, 0.84, 5.2, 6.6, 7.6], "r²SCAN+rVV10": [-0.04, 0.82, 5.4, 6.8, 7.8], "optB88-vdW": [0.11, 0.9, 4.6, 6.1, 7.2], "RPBE": [0.12, 0.9, 4.7, 6.2, 7.2], "bonds_at_the_saddle": "C–H 1.62 Å", "log10_prefactor": 14.1}, {"step": "2 H* → H2*, with no saddle by assumption", "times": "31", "values": "as above"}, {"step": "H2* → H2(g)", "times": "31", "values": "as above"}, {"step": "CO2* → CO2(g)", "times": "14", "rev-vdW-DF2": [0.5, 0.5, 10.9, 11.8, 12.4], "r²SCAN+rVV10": [0.74, 0.74, 8.3, 9.7, 10.6], "optB88-vdW": [0.45, 0.45, 11.4, 12.2, 12.8], "RPBE": [-0.37, 0.0, 13.0, 13.1, 13.1], "log10_prefactor": 16.2}, {"step": "H2O* + O* → 2 OH*", "times": "28", "rev-vdW-DF2": [0.2, 0.53, 7.3, 8.0, 8.6], "r²SCAN+rVV10": [0.18, 0.61, 6.5, 7.4, 8.0], "optB88-vdW": [0.21, 0.54, 7.2, 8.0, 8.6], "RPBE": [0.39, 0.57, 6.9, 7.7, 8.3], "bonds_at_the_saddle": "O–H 1.30 Å, H–O 1.16 Å", "log10_prefactor": 12.7}, {"step": "OH* → H* + O*", "times": "56", "rev-vdW-DF2": [-0.73, 0.91, 4.6, 6.1, 7.1], "r²SCAN+rVV10": [-0.81, 0.96, 4.0, 5.6, 6.7], "optB88-vdW": [-0.7, 0.94, 4.3, 5.8, 6.8], "RPBE": [-0.67, 0.95, 4.2, 5.7, 6.8], "bonds_at_the_saddle": "O–H 1.33 Å", "log10_prefactor": 14.1}, {"step": "C* + O* → CO*", "times": "14", "rev-vdW-DF2": [0.25, 2.28, -10.4, -6.1, -3.2], "r²SCAN+rVV10": [0.44, 2.51, -12.7, -8.1, -4.8], "optB88-vdW": [0.18, 2.3, -10.6, -6.3, -3.3], "RPBE": [-0.21, 2.21, -9.6, -5.5, -2.6], "bonds_at_the_saddle": "C–O 1.77 Å", "log10_prefactor": 13.9}, {"step": "CO* + O* → CO2*", "times": "14", "rev-vdW-DF2": [1.39, 1.67, -4.9, -1.8, 0.4], "r²SCAN+rVV10": [1.45, 1.85, -6.7, -3.3, -0.9], "optB88-vdW": [1.46, 1.68, -5.0, -1.9, 0.3], "RPBE": [1.5, 1.68, -4.9, -1.8, 0.3], "bonds_at_the_saddle": "O–C 1.69 Å", "log10_prefactor": 12.9}]}]}, "competing_reactions": {"fastest_steps_of_each_reactant_and_ligand": {"Ru(EtCp)2*": [{"step": "Ru(EtCp)2* → Ru(cyclo[C(CHCH3)CHCHCHCH])(EtCp)* + H*", "values": "as above"}, {"step": "Ru(EtCp)2* → Ru(EtCp)2(g)", "rev-vdW-DF2": [1.45, 1.45, 2.1, 4.8, 6.7], "r²SCAN+rVV10": [1.83, 1.83, -1.9, 1.5, 3.8], "optB88-vdW": [1.45, 1.45, 2.1, 4.8, 6.6], "RPBE": [-0.58, 0.0, 13.0, 13.1, 13.1], "log10_prefactor": 17.6}, {"step": "Ru(EtCp)2* → Ru(EtCp)* + (EtCp)*", "rev-vdW-DF2": [-2.26, 1.25, 0.6, 2.7, 4.2], "r²SCAN+rVV10": [-2.43, 1.25, 0.6, 2.8, 4.3], "optB88-vdW": [-2.22, 1.31, 0.0, 2.2, 3.8], "RPBE": [-1.53, 1.61, -3.2, -0.4, 1.6], "bonds_at_the_saddle": "Ru–C 2.23 Å", "log10_prefactor": 13.7}], "H2O*": [{"step": "H2O* → H2O(g)", "rev-vdW-DF2": [0.61, 0.61, 9.0, 9.9, 10.6], "r²SCAN+rVV10": [0.74, 0.74, 7.6, 8.8, 9.6], "optB88-vdW": [0.61, 0.61, 9.0, 10.0, 10.6], "RPBE": [0.17, 0.17, 13.0, 13.1, 13.1], "log10_prefactor": 15.3}, {"step": "H2O* + O* → 2 OH*", "values": "as above"}, {"step": "H2O* → OH* + H*", "rev-vdW-DF2": [-0.53, 0.81, 5.6, 6.7, 7.6], "r²SCAN+rVV10": [-0.62, 0.87, 4.9, 6.2, 7.1], "optB88-vdW": [-0.49, 0.84, 5.3, 6.5, 7.3], "RPBE": [-0.28, 0.89, 4.7, 6.0, 6.9], "bonds_at_the_saddle": "O–H 1.45 Å", "log10_prefactor": 13.8}], "(EtCp)*": [{"step": "(EtCp)* → cyclo[C(CHCH3)CHCHCHCH]* + H*", "rev-vdW-DF2": [-0.63, 0.17, 12.1, 12.3, 12.4], "r²SCAN+rVV10": [-0.68, 0.17, 12.1, 12.2, 12.4], "optB88-vdW": [-0.57, 0.24, 11.4, 11.7, 11.9], "RPBE": [-0.48, 0.24, 11.3, 11.6, 11.8], "bonds_at_the_saddle": "C–H 1.46 Å", "log10_prefactor": 13.7}]}, "the_precursor_alone": {"about": "One dose and purge of the precursor on the clean face at 400 °C, in rev-vdW-DF2's simulation.", "gases_given_off_less_taken_up_per_nm2": {"H2(g)": 7.3, "Ru(EtCp)2(g)": -1.3}, "left_on_each_nm2": {"CCHCHC*": 2.7, "CCHCHC(C)CHC*": 0.63, "CCHC*": 0.59, "CCHCHCCHC*": 0.1}, "one_of_its_routes": "Ru(EtCp)2(g) → Ru(s) + 2 CCHCHC(C)CHC* + 6 H2(g)", "steps": [{"step": "Ru(EtCp)2(g) → Ru(EtCp)2*", "values": "as above"}, {"step": "Ru(EtCp)2* → Ru(cyclo[C(CHCH3)CHCHCHCH])(EtCp)* + H*", "values": "as above"}, {"step": "Ru(cyclo[C(CHCH3)CHCHCHCH])(EtCp)* → Ru(EtCp)* + cyclo[C(CHCH3)CHCHCHCH]*", "values": "as above"}, {"step": "Ru(EtCp)* → Ru(cyclo[C(CHCH3)CHCHCHCH])* + H*", "values": "as above"}, {"step": "Ru(cyclo[C(CHCH3)CHCHCHCH])* → Ru* + cyclo[C(CHCH3)CHCHCHCH]*", "values": "as above"}, {"step": "cyclo[C(CHCH3)CHCHCHCH]* → cyclo[C(CHCH2)CHCHCHCH]* + H*", "times": "2", "values": "as above"}, {"step": "cyclo[C(CHCH2)CHCHCHCH]* → cyclo[C(CHCH)CHCHCHCH]* + H*", "times": "2", "values": "as above"}, {"step": "cyclo[C(CHCH)CHCHCHCH]* → cyclo[C(CHC)CHCHCHCH]* + H*", "times": "2", "values": "as above"}, {"step": "cyclo[C(CHC)CHCHCHCH]* → CHCHCHC(CH)CHC*", "times": "2", "values": "as above"}, {"step": "CHCHCHC(CH)CHC* → CCHCHC(CH)CHC* + H*", "times": "2", "values": "as above"}, {"step": "CCHCHC(CH)CHC* → CCHCHC(C)CHC* + H*", "times": "2", "values": "as above"}, {"step": "2 H* → H2*, with no saddle by assumption", "times": "6", "values": "as above"}, {"step": "H2* → H2(g)", "times": "6", "values": "as above"}, {"step": "Ru* → Ru(s)", "values": "as above"}]}, "by_thermodynamics": {"about": "Each reactant's most favourable overall reaction by itself or with the film, whatever its rate, among the calculated solids and this network's gases, by rev-vdW-DF2's free energy at 300 °C.", "Ru(EtCp)2": {"reaction": "Ru(EtCp)2(g) → Ru(s) + 19/2 C(s) + 9/2 CH4(g)", "electronic energy, and free energy at 200, 300 and 400 °C with each gas at 1 bar, in eV": {"rev-vdW-DF2": [-4.77, -7.06, -7.48, -7.89], "r²SCAN+rVV10": [-4.83, -7.13, -7.55, -7.95], "optB88-vdW": [-4.96, -7.26, -7.68, -8.08], "RPBE": [-3.83, -6.12, -6.54, -6.95]}, "agreement": "The functionals agree on the sign at 300 °C, where they differ by up to 1.14 eV, or 16% of its mean size."}, "H2O": "none"}, "decomposition_in_the_gas": {"method": "Single points in Gaussian bases in our DFT code, on PBE0-D3(BJ) structures, for the single steps that a search with the learned potential OrbMol-v2 found likeliest. Saddles have transition-state theory's rates, and bonds that break without one a ceiling, from rejoining at every collision. The rates are for 10 Pa of the vapour in 100 Pa of N2, and are forward ones alone, so less is lost where the products rejoin. Surfaces, chains and routes of several steps aren't counted, and can be far faster. Against 5 measured rates of silanes' and aluminium alkyls' eliminations at high pressure, the rates were off by a mean factor of 18.1 in ωB97M-V, 19.8 in PBE0-D3(BJ) and 86.0 in r²SCAN-D4. As free-energy barriers, in ωB97M-V, 8 differences between them of over 0.2 eV (0.68 on average) were 29% off, and 100% had the right sign. So ωB97M-V missed our pass mark (tenfold, with differences under 50% off and 85% right in sign). No transition metal's rate was checked, nor the slowing at low pressure. These rates aren't in the simulation.", "Ru(EtCp)2": {"fastest_at_400_°C": "Ru(EtCp)2 → Ru(cyclo[C(CH2)CHCHCHCH])(EtCp) + CH3", "log10 of a ceiling on the calculated channels' forward rate per second at 200, 300 and 400 °C": {"ωB97M-V": [-18.3, -11.7, -7.0], "PBE0-D3(BJ)": [-16.8, -10.4, -5.9], "r²SCAN-D4": [-13.3, -7.5, -3.5], "ωB97M(2)": [-18.6, -11.9, -7.2], "CCSD(T)": [-17.8, -11.2, -6.6]}}, "H2O": {"fastest_at_400_°C": "H2O → OH + H", "log10 of a ceiling on the calculated channels' forward rate per second at 200, 300 and 400 °C": {"ωB97M-V": [-45.4, -36.0, -29.4], "PBE0-D3(BJ)": [-44.1, -35.0, -28.5], "r²SCAN-D4": [-44.1, -34.9, -28.5], "ωB97M(2)": [-45.7, -36.3, -29.6], "CCSD(T)": [-45.7, -36.3, -29.6]}}}}, "simulated_growth": {"about": "Simulated every 25 °C. Growth is the metal's atoms a nm² in the last cycle, and counts from 0.15. It's unlimited, as in chemical vapour deposition, if it's over 30 or if a dose of the precursor by itself still deposits over a quarter as much after 200 to 1,900 s of it, on the shared steps, which lack any traps or routes that this cycle's add. That deposit may then still be changing, by tenfold or more. What one reactant deposits otherwise is named at about that share, and etching is a net loss of the metal. Such rates assume an endless supply of gas. Self-limited growth needn't be saturated, since the cycle may clear the residues that stop a reactant by itself. A window is where growth is self-limited, the metal's share of the deposit is within 9 at.% of the film's, the precursor doesn't go on depositing with its residues, and no foreign solid is named. One is named only if it's favoured at the end of every dose (in unlimited growth, of the precursor's), among the elements and the incomplete set of compounds, nearly all binary, that were calculated. The face also has to hold over one atom a nm² of each of its foreign elements, even if only in whole ligands, so a solid may be favoured within a window too. Of several, the one that gains most for each of its atoms is named, though another may be more stable. Where the cycles swing, and no solid passes that test in all of them, one that passes it in over half of them is named. Wherever growth passed those tests as self-limited, up to five cycles were also run with the precursor's dose 100 times as long, and likewise with that of any co-reactant with Al or Zn. The precursor's part of a deposit is its metal, and that co-reactant's is all the rest. Unless that part was then under 4.5 atoms a nm², or under 7.5 times the usual growth, whole runs followed with the dose 10 and 100 times as long, and one that swings gives its mean. A rise from one length to the next is steep if each usual dose's length adds over 0.15 atoms a nm², and over a quarter of the usual growth. Growth doesn't count as self-limited where that part passes 45 atoms a nm² (80 for the precursor on a metal, with a co-reactant of Si or B, or with one of Al or Zn where the precursor alone deposits under 0.15) with or after a steep rise, even if it then levels off. Where the hundredfold dose gave under 45, but over 13.5 and over 22.5 times the usual growth, a dose 1,000 times as long was run too, which counts only if its own rise is steep. All those runs start from the clean face, which a longer dose can poison sooner, so a rise can be missed. The amounts are given up to 400 °C, and not for the further runs. All four functionals put every checked deposition from a halide, a carbonyl or RuO4 too far uphill, by about half of its enthalpy's mean size, so a lack of growth, or etching, may be false even where they agree.", "doubt": "The precursor's carbon has no sink in the model's main runs, so any that stays shuts the face, and limits the growth by assumption. A lack of deposition by the precursor alone, or a window's upper end, is therefore no sign that it's stable. In the other limit, if its carbon can also become graphite with no barrier, which may be too easy, the precursor alone first goes on depositing at 250 °C in rev-vdW-DF2. Only bare C atoms and chains become graphite, so any other fragments can jam the face, and delay that by over 100 K. At 300 °C in r²SCAN+rVV10 the cycles don't settle, but swing, and their mean is given. Such swings need the model's uniform layer, and may not be real. Whether rev-vdW-DF2 has a window rests on which adsorbates are assumed to crowd each other.", "rev-vdW-DF2": {"outcomes": {"50 to 275 °C": "no growth of Ru, with solid C favoured", "300 °C": "self-limited growth, with solid C favoured", "325 to 650 °C": "self-limited growth"}, "°C": [100, 150, 200, 250, 300, 350, 400], "Ru in a cycle": [0, 0, 0, 0, 0.91, 1.4, 1.6], "Ru from the precursor alone, with no sink for its carbon": [0, 0, 0, 0, 0, 0, 0], "Ru from the precursor alone, if its residues can form solids, and its carbon graphite, with no barrier": [0, 0, 0, 1.8, 3.1, 43, 700], "where_the_layer_swings_from_cycle_to_cycle_so_that_the_last_ones'_mean_is_given": "300 °C", "C left in broken ligands by its first dose": [18, 18, 18, 18, 18, 18, 18], "at_275_°C_where_the_cycles_give_no_growth": {"left_on_each_nm2": {"O*": 11, "CCHCHC*": 3.8, "C*": 0.37, "CCHC*": 0.083}, "most_limiting_step": "OH* + C* → COH*, in the dose and purge of H2O. Its barrier on the bare face is 1.41 eV. Made ten times faster both ways, it raises the growth a few cycles later from 0.1 to 1, the most of 27 tried that pile up no residue. Over the last 20 of 200 more cycles the mean growth is 1.1 with that haste, and 0.1 without."}}, "r²SCAN+rVV10": {"outcomes": {"50 to 300 °C": "no growth of Ru, with solid C favoured", "325 °C": "self-limited growth, with solid C favoured", "350 to 650 °C": "self-limited growth"}, "°C": [100, 150, 200, 250, 300, 350, 400], "Ru in a cycle": [0, 0, 0, 0, 0.056, 1.3, 1.4], "Ru from the precursor alone, with no sink for its carbon": [0, 0, 0, 0, 0, 0, 0], "Ru from the precursor alone, if its residues can form solids, and its carbon graphite, with no barrier": [0, 0, 0, 1.6, 1.9, 4.8, 87], "where_the_layer_swings_from_cycle_to_cycle_so_that_the_last_ones'_mean_is_given": "300 °C", "C left in broken ligands by its first dose": [20, 19, 19, 19, 18, 18, 18], "at_300_°C_where_the_cycles_give_no_growth": {"left_on_each_nm2": {"O*": 13, "CCHCHC*": 4.0, "C*": 0.2, "CCHC*": 0.097}}}, "optB88-vdW": {"outcomes": {"50 to 250 °C": "no growth of Ru, with solid C favoured", "275 to 300 °C": "self-limited growth, with solid C favoured", "325 to 650 °C": "self-limited growth"}, "°C": [100, 150, 200, 250, 300, 350, 400], "Ru in a cycle": [0, 0, 0, 0.037, 1.1, 1.4, 1.4], "Ru from the precursor alone, with no sink for its carbon": [0, 0, 0, 0, 0, 0, 0], "Ru from the precursor alone, if its residues can form solids, and its carbon graphite, with no barrier": [0, 0, 0, 1.9, 3.5, 43, 640], "C left in broken ligands by its first dose": [18, 18, 18, 18, 17, 17, 15], "at_250_°C_where_the_cycles_give_no_growth": {"left_on_each_nm2": {"O*": 12, "CCHCHC*": 4.0, "C*": 0.15, "CCHCHCCHC*": 0.061}, "most_limiting_step": "OH* + C* → COH*, in the dose and purge of H2O. Its barrier on the bare face is 1.40 eV. Made ten times faster both ways, it raises the growth a few cycles later from 0.037 to 0.41, the most of 25 tried that pile up no residue. Over the last 20 of 200 more cycles the mean growth is 0.41 with that haste, and 0.037 without."}}, "RPBE": {"outcomes": {"50 to 650 °C": "no growth of Ru"}, "°C": [100, 150, 200, 250, 300, 350, 400], "Ru in a cycle": [0, 0, 0, 0, 0, 0, 0], "Ru from the precursor alone, with no sink for its carbon": [0, 0, 0, 0, 0, 0, 0], "Ru from the precursor alone, if its residues can form solids, and its carbon graphite, with no barrier": [0, 0, 0, 0, 0, 0, 0], "C left in broken ligands by its first dose": [0, 0, 0, 0, 0, 0, 0], "at_400_°C_where_the_cycles_give_no_growth": {"left_on_each_nm2": {"O*": 12}}}, "rev-vdW-DF2, if every adsorbate crowds every other": {"50 to 350 °C": "no growth of Ru, with solid C favoured", "375 °C": "no growth of Ru", "400 °C": "no growth of Ru, with solid RuO2 favoured", "425 °C": "self-limited growth, with solid C favoured", "450 to 575 °C": "no growth of Ru, with solid RuO2 favoured", "600 to 650 °C": "no growth of Ru"}}, "one_simulated_cycle": {"about": "Cycle 4 of rev-vdW-DF2's simulation at 375 °C, on each nm². Only the largest amounts are given.", "doses": [{"dose": "Ru(EtCp)2", "gases_given_off_less_taken_up": {"H2(g)": 9.6, "CO2(g)": 2.9, "CO(g)": 1.8, "Ru(EtCp)2(g)": -1.5, "H2O(g)": 0.13}, "left_after_its_purge": {"O*": 6.2, "CCHCHC*": 3.3, "CCHC*": 0.41, "C*": 0.34, "CCHCHC(C)CHC*": 0.14, "CCHCHCCHC*": 0.08}}, {"dose": "H2O", "gases_given_off_less_taken_up": {"H2(g)": 44, "H2O(g)": -40, "CO2(g)": 16, "CO(g)": 0.61}, "left_after_its_purge": {"O*": 14}}]}, "simulated_window_up_to_400_°C": {"rev-vdW-DF2": "325 to 400 °C", "r²SCAN+rVV10": "350 to 400 °C", "optB88-vdW": "325 to 400 °C", "RPBE": "none", "agreement": "The functionals disagree on whether there is one.", "rev-vdW-DF2, if every adsorbate crowds every other": "none", "what the precursor's own deposition leaves of each window if its carbon can also become graphite with no barrier": {"rev-vdW-DF2": "none", "r²SCAN+rVV10": "none", "optB88-vdW": "none"}, "caveat": "Within rev-vdW-DF2's window, a long dose of the precursor by itself favours solid C. It might go on decomposing on that solid, which the model can't show, so a real window may end far lower.", "solids_within_a_cycle": "At 375 °C rev-vdW-DF2 favours solid C after Ru(EtCp)2, by 0.64 eV an atom; and RuO2 after H2O, by 0.20 eV an atom. The model keeps such atoms on top, for another dose to remove, so a real film may be less pure, or that solid.", "self-limited growth, without the window's other conditions": {"rev-vdW-DF2": "300 to 400 °C", "r²SCAN+rVV10": "325 to 400 °C", "optB88-vdW": "275 to 400 °C", "RPBE": "none"}}}